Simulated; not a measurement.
{"formula": "TiPdZn", "space_group": "P4/nmm", "property": "optical response and colour of a metal", "method": {"name": "r²SCAN", "program": "dft", "known_error": "In our tests on 21 metals, its reflectance near 633 nm missed the measured one by 4 percentage points in the median, but by 19 to 28 in copper, TiN and AuAl₂, and in an earlier test by 38 in VN."}, "notes": ["The spectrum is that of independent particles, without local fields or spin–orbit coupling. The free electrons' damping isn't calculated, but taken as 0.1 eV. The transitions between bands are smeared by 0.1 eV, and their lifetimes, which would smooth peaks and dips, are left out.", "A reflectance is a flat surface's at normal incidence, and the colour is that of its mirror reflection in daylight. They and ε are means over polarisations. The film is free-standing and has that mean ε, and the sunlight is AM1.5G. The sphere is far smaller than the wavelength, and a value for a range is a mean over photon energy.", "The lowest plasmon is taken as the first energy at which ε₁ rises through zero with an ε₂ under 2, or under 5 if that zero is sharp. The strongest peak of energy loss can lie far higher. Over 8 eV ε₁ often grazes zero, so the plasmon can be many eV wide, and another zero could have counted. Its energy hasn't been tested against measurement."], "caution": "The crystal's structure or ground state is in some doubt; see the notes after the results.", "values": {"unscreened_plasma_energy_of_free_electrons_eV": 4.96, "least_unscreened_plasma_energy_over_polarisations_eV": 3.41, "polarisation_of_plasmon_and_onset": "across c", "lowest_plasmon_eV": 12.58, "interband_onset_eV": null, "reflectance_percent": {"450 nm": 58, "550 nm": 64, "633 nm": 65, "650 nm": 64}, "permittivity_at_633_nm": {"ε1": -6.7, "ε2": 35}, "interband_ε2": {"0.5 eV": 41, "0.75 eV": 35, "1 eV": 28, "1.25 eV": 27, "1.5 eV": 24, "2 eV": 32, "3 eV": 13, "5 eV": 8.3}, "plasmonic_quality_−ε1/ε2_at_633_nm": 0.19, "colour_CIELAB": {"L*": 84, "a*": 0, "b*": 4, "C*": 4}, "sunlight_absorbed_by_an_opaque_piece_percent": 38, "daylight_through_a_10_nm_film_percent": 18, "width_of_hyperbolic_range_eV": 0.0, "absorption_of_a_small_sphere_in_water_um2_per_um3": {"400 to 700 nm": 14, "700 to 1350 nm": 4.7}, "mean_interband_ε2_from_800_to_2500_nm": 30}, "structure": {"origin_choice": 2, "cell": {"a": 3.139, "c": 9.072}, "sites": [["Ti", "2c", 0.25, 0.25, 0.0945], ["Pd", "2c", 0.25, 0.25, 0.7368], ["Zn", "2c", 0.25, 0.25, 0.4236]], "relaxed_in": "r²SCAN", "starting_structure": "a calculated one from the Open Quantum Materials Database"}, "ground_state": {"method": "r²SCAN", "program": "dft", "energy_above_hull_meV_per_atom": 49, "magnetic_order": "none"}, "notes_on_the_results": {"notes": ["The free electrons' plasma energy is 4.96 eV (5.6 across c and 3.4 along c). The plasmon is given for light polarised across c, where the crystal conducts best. That polarisation's ε₁ first rises through zero at 1.25 eV, but with an ε₂ of 25 that is too damped to count as a plasmon. The lowest zero that is sharp, or has little loss, is the plasmon at 12.58 eV.", "Up to 8 eV, the mean ε₂ of the transitions between bands has a local peak of 37 at 1.9 eV. For light polarised across c, the ε₂ of the transitions between bands is already over 1 at 0.3 eV, the lowest energy that is looked at, so no onset is given. A clear window, in which it stays under 1 just above the plasmon, is looked for only where the plasmon lies under 5 eV.", "At 633 nm, depending on the polarisation, it reflects 68% across c and 58% along c, a contrast of 10 points.", "The absorption of a small sphere of it in water has no strong, clear peak between 0.5 and 5 eV, but rises to 64 μm² per μm³ by 5 eV. The sphere's plasmon needs ε₁ near −3.5 and a small ε₂.", "From 0.90 eV to 1.24 eV, ε₁ is negative for one polarisation and positive for another, and that is the widest of several such stretches. But to count as hyperbolic it has to be larger in size than ε₂ in both, and no such range is 0.05 eV wide. Within that stretch it comes nearest at 1.08 eV, where ε is −6.0 + 26i across c and 3.5 + 37i along c.", "The remaining notes are on the crystal's structure and ground state.", "The crystal lies 49 meV per atom above another structure of this formula, one built by analogy with a form of TiPtAl, in space group P6_3/mmc."]}, "run_times": {"this_property": ["r²SCAN single point with independent-particle optics (6 atoms, 726 k-points, 363-point k-mesh for the optics, 92 bands, k·p interpolation between the k-points): 62 s on 4 vCPUs (Intel Xeon)."]}}